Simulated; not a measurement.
{"formula": "TiTaRhAu", "space_group": "P4mm", "property": "Bader charges", "method": {"name": "r²SCAN, with Bader's analysis of the density", "program": "our DFT code", "known_error": "In our tests on over 100 crystals, our DFT code's and VASP's mean charges of an element differed by 0.01 e in the median, and by about 0.3 e at most, in perchlorates, where our DFT code's match a calculation with all the electrons."}, "notes": ["A Bader charge is not an oxidation state: in a salt it's usually smaller, and in an alloy it also counts how the atoms share the space.", "Our own script averages the atoms' charges, and gives any maximum of the density on a bond between two like atoms of a non-metal or metalloid to those atoms.", "Electrons between the atoms, as in an electride, count as an atom's unless the density has a maximum there.", "The values leave out spin–orbit coupling."], "structure": {"cell": {"a": 3.242, "c": 6.207}, "sites": [["Ti", "1a", 0, 0, 0], ["Ta", "1b", 0.5, 0.5, 0.2804], ["Rh", "1a", 0, 0, 0.4894], ["Au", "1b", 0.5, 0.5, 0.7695]], "relaxed_in": "r²SCAN", "starting_structure": "a calculated one from the Alexandria database"}, "values": {"mean_charges_e": {"Ti": 1.29, "Ta": 0.57, "Rh": -0.85, "Au": -1.01}, "mean_basin_volumes_Å3": {"Ti": 10.4, "Ta": 16.7, "Rh": 17.5, "Au": 20.6}}, "ground_state": {"method": "r²SCAN", "program": "our DFT code", "energy_above_hull_meV_per_atom": 73, "magnetic_order": "none"}, "run_times": {"this_property": ["Our DFT code, r²SCAN single point with Bader charges (4 atoms, 3,150 k-points): 36 s on 4 vCPUs (AMD EPYC)."]}}